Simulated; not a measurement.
{"formula": "Sc3Mg2Ni3", "space_group": "P6_3/mcm", "property": "optical response and colour of a metal", "method": {"name": "r²SCAN", "program": "dft", "known_error": "In our tests on 21 metals, its reflectance near 633 nm missed the measured one by 4 percentage points in the median, but by 19 to 28 in copper, TiN and AuAl₂, and in an earlier test by 38 in VN."}, "notes": ["The spectrum is that of independent particles, without local fields or spin–orbit coupling. The free electrons' damping isn't calculated, but taken as 0.1 eV. The transitions between bands are smeared by 0.1 eV, and their lifetimes, which would smooth peaks and dips, are left out.", "A reflectance is a flat surface's at normal incidence, and the colour is that of its mirror reflection in daylight. They and ε are means over polarisations. The film is free-standing and has that mean ε, and the sunlight is AM1.5G. The sphere is far smaller than the wavelength, and a value for a range is a mean over photon energy.", "The lowest plasmon is taken as the first energy at which ε₁ rises through zero with an ε₂ under 2, or under 5 if that zero is sharp. The strongest peak of energy loss can lie far higher. Over 8 eV ε₁ often grazes zero, so the plasmon can be many eV wide, and another zero could have counted. Its energy hasn't been tested against measurement."], "values": {"unscreened_plasma_energy_of_free_electrons_eV": 2.94, "least_unscreened_plasma_energy_over_polarisations_eV": 2.78, "polarisation_of_plasmon_and_onset": "none, as they are those of the mean ε", "lowest_plasmon_eV": 12.63, "interband_onset_eV": null, "reflectance_percent": {"450 nm": 54, "550 nm": 54, "633 nm": 60, "650 nm": 61}, "permittivity_at_633_nm": {"ε1": -6.9, "ε2": 17}, "interband_ε2": {"0.5 eV": 73, "0.75 eV": 63, "1 eV": 51, "1.25 eV": 27, "1.5 eV": 25, "2 eV": 16, "3 eV": 12, "5 eV": 4.9}, "plasmonic_quality_−ε1/ε2_at_633_nm": 0.4, "colour_CIELAB": {"L*": 79, "a*": 3, "b*": 2, "C*": 3}, "sunlight_absorbed_by_an_opaque_piece_percent": 37, "daylight_through_a_10_nm_film_percent": 28, "width_of_hyperbolic_range_eV": 0.0, "absorption_of_a_small_sphere_in_water_um2_per_um3": {"400 to 700 nm": 19, "700 to 1350 nm": 5.0}, "mean_interband_ε2_from_800_to_2500_nm": 46}, "structure": {"cell": {"a": 7.687, "c": 5.386}, "sites": [["Sc", "6g", 0.2665, 0, 0.25], ["Mg", "4d", "1/3", "2/3", 0], ["Ni", "6g", 0.611, 0, 0.25]], "relaxed_in": "r²SCAN", "starting_structure": "a guess, made by putting other elements into a known structure and scaling its cell"}, "ground_state": {"method": "r²SCAN", "program": "dft", "energy_above_hull_meV_per_atom": 76, "magnetic_order": "none"}, "notes_on_the_results": {"notes": ["The free electrons' plasma energy is 2.94 eV (3.0 across c and 2.8 along c). With the transitions between bands, the lowest plasmon lies at 12.63 eV, where the mean ε₁ rises through zero and ε₂, with the free electrons' part, is 0.65.", "The mean ε₂ of the transitions between bands is already over 1 at 0.3 eV, the lowest energy that is looked at, so no onset is given. A clear window, in which it stays under 1 just above the plasmon, is looked for only where the plasmon lies under 5 eV.", "At 633 nm, depending on the polarisation, it reflects 57% across c and 66% along c, a contrast of 8 points by the unrounded values.", "The absorption of a small sphere of it in water has no strong, clear peak between 0.5 and 5 eV, but rises to 109 μm² per μm³ by 5 eV. The sphere's plasmon needs ε₁ near −3.5 and a small ε₂.", "From 0.59 eV to 0.91 eV, ε₁ is negative for one polarisation and positive for another. But to count as hyperbolic it has to be larger in size than ε₂ in both, and no such range is 0.05 eV wide. Within that stretch it comes nearest at 0.81 eV, where ε is −23 + 67i across c and 25 + 66i along c."]}, "run_times": {"this_property": ["r²SCAN single point with independent-particle optics (16 atoms, 288 k-points, 251 bands, k·p interpolation between the k-points): 10 min on 4 vCPUs (Intel Xeon)."]}}